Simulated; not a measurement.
{"formula": "Ca4SbNSe", "space_group": "Cmcm", "property": "band gap", "method": {"name": "HSE06, without phonons or spin–orbit coupling, but for the values that name the coupling", "program": "dft", "known_error": "In our tests on 150 semiconductors to which it gave 1 to 4 eV, HSE06 missed the measured gap by 0.3 eV on average, and was up to about 1 eV too narrow in ionic ones."}, "notes": ["The change that spin–orbit coupling makes to the gap is from HSE06 made self-consistent with it.", "In our tests on 16 gaps under 4 eV, HSE06 with the coupling was 0.2 eV narrower than measured on average, and it can be 1 eV narrower in an ionic crystal.", "Coordinates of k are in the reciprocal axes of the conventional cell."], "structure": {"cell": {"a": 6.639, "b": 15.485, "c": 6.658}, "sites": [["Ca", "4c", 0, 0.0892, 0.25], ["Ca", "4c", 0, 0.4074, 0.25], ["Ca", "8d", 0.25, 0.25, 0], ["Sb", "4c", 0, 0.6064, 0.25], ["N", "4c", 0, 0.2472, 0.25], ["Se", "4c", 0, 0.8887, 0.25]], "relaxed_in": "r²SCAN+rVV10", "starting_structure": "a calculated one from the Alexandria database"}, "values": {"band_gap_eV": 1.56, "gap_type": "indirect", "valence_top_at": "Γ", "conduction_bottom_at": "zone-boundary point k = (0, 1, 0)", "least_direct_gap_eV": 1.9, "least_direct_gap_at": "zone-boundary point k = (0, 1, 0)", "band_gap_with_spin_orbit_eV": 1.44, "least_direct_gap_with_spin_orbit_eV": 1.85}, "ground_state": {"method": "r²SCAN+rVV10", "program": "dft", "energy_above_hull_meV_per_atom": 83, "band_gap_eV": 1.09, "band_gap_with_spin_orbit_eV": 1.01, "magnetic_order": "none"}, "run_times": {"this_property": ["HSE06 single point (14 atoms, 48 k-points): 21 s on 16 vCPUs (AMD EPYC).", "HSE06 single point with band energies (14 atoms, 3×3×3 k-mesh, bands at 1 k-point): 15 s on 16 vCPUs (AMD EPYC).", "HSE06+SOC single point with band energies (14 atoms, 3×3×3 k-mesh, bands at 1 k-point): 56 s on 32 vCPUs (AMD EPYC).", "Together these used 39 vCPU-minutes."]}}